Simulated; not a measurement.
{"formula": "Pd5Ga", "space_group": "Cmmm", "property": "plasma frequency and Fermi velocity", "method": {"name": "r²SCAN", "program": "The DFT code and BoltzTraP2 26.3.1", "known_error": "In our tests on 28 metals, its plasma frequencies missed the measured ones by 13% in the median and were mostly too high, most of all in the magnets Fe and FeSn, at 1.7 and 2.6 times the measured."}, "notes": ["BoltzTraP2 interpolated the bands from 2508 irreducible k-points. The sums over the Fermi surface are at 300 K, without spin–orbit coupling. The plasma frequency is Drude's, unscreened. All electrons are taken to have one mean free path λ, which isn't calculated. Correlations that make electrons heavier are left out."], "caution": "The crystal's structure or ground state is in some doubt; see the notes after the results.", "values": {"plasma_frequency_eV": 4.74, "rms_fermi_velocity_1e5_m_per_s": 3.77, "resistivity_times_mean_free_path_1e-16_ohm_m2": 10.1, "lowest_plasma_frequency_eV": 3.97, "highest_plasma_frequency_eV": 5.55, "resistivity_times_mean_free_path_along_best_axis_1e-16_ohm_m2": 7.31, "resistivity_times_mean_free_path_along_worst_axis_1e-16_ohm_m2": 14.0}, "structure": {"cell": {"a": 3.897, "b": 11.354, "c": 3.991}, "sites": [["Pd", "2a", 0, 0, 0], ["Pd", "4i", 0, 0.3359, 0], ["Pd", "4j", 0, 0.1623, 0.5], ["Ga", "2c", 0.5, 0, 0.5]], "relaxed_in": "r²SCAN", "starting_structure": "a calculated one from the Alexandria database"}, "ground_state": {"method": "r²SCAN", "program": "dft", "energy_above_hull_meV_per_atom": 22, "magnetic_order": "none"}, "notes_on_the_results": {"notes": ["The plasma frequency is 5.55 eV along a, 4.57 along b and 3.97 along c, with a root mean square of 4.74. On their own k-mesh, these sums have 0.89 states per eV and atom at the Fermi level.", "The resistivity times λ is 7.31 × 10⁻¹⁶ Ω m² along a, 11.2 along b and 14.0 along c, with a harmonic mean of 10.1.", "The remaining notes are on the crystal's structure and ground state.", "The crystal lies 22 meV per atom above another structure of this formula, one built by analogy with a form of Pd₅Al, in space group Pnma."]}, "run_times": {"this_property": ["r²SCAN single point with band energies, 4 runs (6 atoms, 480 k-points): from 23 s (bands at 149 k-points) to 53 s (bands at 320 k-points) on 4 vCPUs (Intel Xeon), summing to 2.4 min.", "r²SCAN single point with band energies, 4 runs (6 atoms, 480 k-points): from 9 s (bands at 961 k-points) to 21 s (bands at 1,254 k-points) on 16 vCPUs, summing to 57 s.", "BoltzTraP2, band interpolation and Boltzmann transport, 4 runs (6 atoms, 7 bands): from 12 s (149 irreducible k-points) to 54 s (2,508 irreducible k-points) on 4 vCPUs (AMD EPYC), summing to 95 s.", "Together these used 31 vCPU-minutes."]}}